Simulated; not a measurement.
{"subject": "A step of wet etching: the Si–O bond of Si(NH₂)₂(OH)–OSiH₃, attacked in water by water, with 3 further water molecules", "context": "The cluster is a free molecule that stands for one site of silicon oxynitride, with no lattice to hold it. The etchant is met in rinses and every aqueous bath. Clusters and etchants are crossed systematically, so this needn't be a workable etch, and one step's rate isn't a film's etch rate.", "cluster_smiles": "N[Si:1](N)(O)[O:2][SiH3]", "etchant_smiles": "[OH2:3]", "numbered_atoms": "1 is the centre, 2 leaves it, and 3 or an atom like it attacks. Protons on N, O, S and halogens are free to move, so the names are of the starting forms.", "total_charge": 0, "method": {"search": "A learned potential (OrbMol-v2), with a correction for the solvent that we fitted to DFT, searched at random for the complexes, intermediates and saddles, with protons passing directly or by way of the other molecules. It kept only paths on which the named etchant breaks the named bond, though a water may bind the centre too, and which leave the cluster's other bonds whole. So an attack by another of the molecules, on another bond or on a capping group may be faster. Most of that search ran on a quicker network that we taught to copy the potential, which then refined the lowest. All structures are closed shells, so no path by way of radicals, or of the solid's own electrons and holes, was searched.", "structures_and_vibrations": "B3LYP-D4 in PySCF, in a C-PCM continuum of water with SMD's radii (but at least 2 Å for metals), then converged the lowest candidates, followed each saddle downhill to both its ends by relaxations in short steps, and gave the vibrations, by differences of its forces. Its basis is def2-SVP on H to F, and def2-TZVP on heavier atoms without the main groups' f functions, with diffuse functions on N, chalcogens and halogens. Every structure, vibration and energy here is from DFT or beyond. ", "energies": "Final energies are single points by PySCF, in the def2-TZVPD basis with density fitting, in SMD's continuum of water at 25 °C, with SMD18's radii for Br and I and at least 2 Å for each metal. Elements past Kr have def2's scalar-relativistic core potentials, and there is no other relativity, no spin–orbit coupling and no counterpoise correction. The second continuum is C-PCM, with 1.2 times the van der Waals radii (1.32 Å for H, and at least 2.4 Å for metals) and no surface tensions. The values in a vacuum are on the same structures. There most ions with two or more negative charges don't bind their last electrons, which only the basis holds in. CCSD(T) is a composite estimate of its basis limit in a vacuum, with ωB97M-V's solvation energy added: Hartree–Fock in quadruple zeta, MP2's correlation extrapolated from triple and quadruple zeta (both by PySCF), and Psi4's DLPNO-CCSD(T) less its local MP2 in triple zeta, with its normal cut-offs, but for a tight one on pairs and looser ones on triples. The bases are jun-cc-pV(n+d)Z for H, B to F and Al to Cl, cc-pwCVnZ for the d block, and aug-cc-pwCVnZ less its highest diffuse shell for the heavier p block, with core potentials from Cu on. The d block's outer cores and the heavier p block's d shells are correlated, and other cores are frozen. On 14 small reactions of ours, the local approximation was 0.014 eV (0.6% of their mean size) from canonical CCSD(T) on average, and at most 0.04 eV (3%), and bound every complex a little too weakly.", "charges_and_bond_orders": "Charges, Wiberg's bond orders (both in intrinsic atomic orbitals) and frontier levels are ωB97M-V's in SMD. Atoms are numbered by their lines in that point's own structure, and angles are in degrees.", "free_energies": "A free energy adds to each method's energy the zero-point and thermal terms of a rigid rotor and harmonic oscillator, with Grimme's free-rotor entropy for soft modes, at 1 mol/L. Each state is the lowest arrangement that was found for it, with no symmetry number or entropy of conformers, so values are for one bond. Changes of conformer and of hydrogen bonds, the moves of protons away from an intermediate's centre or within the reactants' and products' complexes, and a metal's uptake of water are all taken to be fast.", "barriers_and_rates": "The barrier is the largest rise in free energy along the path, from the separate reactants, their complex, or any intermediate that is reached before that rise's top. B3LYP-D4, with estimated thermal terms, judges which minima off the path are so reached. But where such a minimum seemed deep enough to raise the barrier, and its way in lay within about 30 kJ/mol of that top, ωB97M-V at 25 °C settles it for all methods. Every method's barrier is along the path that is lowest by ωB97M-V, which needn't be its own lowest. Rates are Eyring's, with no tunnelling or recrossing. The continuum is that of pure water at 25 °C at every temperature, which is a rough stand-in for a hot or concentrated bath, and its own entropy is counted in the energy. Bringing molecules together costs a gas's entropy here, so a barrier from the separate reactants probably grows too fast with temperature, by roughly 15 kJ/mol in 100 K, and these rates give no reliable activation energy."}, "known_errors": "These calculations missed their check against measurements, in every method. On 31 measured rates of molecules in water, ωB97M-V's barriers are 13 kJ/mol (17%) off on average, which is over a hundredfold in rate. It orders 49 of 53 clearly different pairs of molecules' rates rightly, but its differences are about as far off as the measured ones are large. Against 19 etch rates of Si, Ge and their compounds, each taken as one site's barrier, it's 27 kJ/mol (30%) off, and orders only 16 of 21 clear pairs rightly, so it doesn't predict selectivities. Its 22 activation energies are 30 kJ/mol (51%) too low on average. No molecule tested an oxidation, fluoride's attack on Si, or any bond of Si or Ge but Si–O, and nothing tested HfO₂, ZrO₂, a low-k film or any III–V compound but AlN. For Si–O bonds, ωB97M-V's barriers are 13 kJ/mol (19%) too high on average for four methylsiloxanes with H₃O⁺ and OH⁻, but 30 (30%) too low against six etch rates of silica. In our own tests, three new searches in place of the one, with an earlier and less thorough way of following them up, moved 102 barriers by 4 kJ/mol (6%) on average, 13 of them by over 10, and by at most 26. Converging and vibrating the structures again in a triple-zeta basis on every atom moved 21 smaller cases' barriers by 1.2 kJ/mol (1.4%) on average, and by at most 4. The forces leave out the grid's response. Adding it, on a finer grid, moved 34 structures' free energies by 0.3 kJ/mol on average (0.4% of a typical barrier), and by at most 3.", "separate_reactants": {"about": "The zero of every level is the cluster alone at 1 mol/L, and the etchant together with its waters at 13.8 mol/L, which is pure water's 55.3 shared among such clusters, each in the continuum.", "cluster": {"centre": "Si2", "centre's_charge": 1.85, "centre's_neighbours": [{"atoms": "Si2–O5", "group": "O(Si), which leaves", "length_ang": 1.643, "bond_order": 0.69, "charge": -1.02, "hydrogen_bonds_accepted": 0}, {"atoms": "Si2–N1", "group": "NH₂", "length_ang": 1.702, "bond_order": 0.82, "charge": -1.06, "hydrogen_bonds_accepted": 0, "angle_from_the_leaving_atom": 107}, {"atoms": "Si2–N3", "group": "NH₂", "length_ang": 1.7, "bond_order": 0.83, "charge": -1.06, "hydrogen_bonds_accepted": 0, "angle_from_the_leaving_atom": 117}, {"atoms": "Si2–O4", "group": "OH", "length_ang": 1.658, "bond_order": 0.72, "charge": -0.92, "hydrogen_bonds_accepted": 0, "angle_from_the_leaving_atom": 101}], "highest_filled_eV": -9.888, "lowest_empty_eV": 0.752}, "etchant_with_its_waters": {"molecules": "4 H₂O", "highest_filled_eV": -11.552}}, "mechanism": "associative: the centre takes a new group, and the bond breaks afterwards", "lowest_path_found": [{"point": "the reactants' complex", "molecules": "Si₂H₈N₂O₂ + 4 H₂O", "free_energy_at_25_C_kJ_per_mol": {"ωB97M-V": 14.6, "PBE0-D3(BJ)": 5.7, "r²SCAN-D4": 6.3, "LC-ωPBE-D3(BJ)": 13.5, "CCSD(T)": 16.1, "ωB97M-V in C-PCM": 14.9}, "energy_without_thermal_terms_by_ωB97M-V_kJ_per_mol": -36.3, "centre": "Si2", "centre's_charge": 1.86, "centre's_neighbours": [{"atoms": "Si2–O5", "group": "O(Si), which leaves", "length_ang": 1.637, "bond_order": 0.72, "charge": -1.02, "hydrogen_bonds_accepted": 0}, {"atoms": "Si2–N1", "group": "NH₂", "length_ang": 1.726, "bond_order": 0.76, "charge": -1.03, "hydrogen_bonds_accepted": 1, "angle_from_the_leaving_atom": 106}, {"atoms": "Si2–N3", "group": "NH₂", "length_ang": 1.723, "bond_order": 0.77, "charge": -1.03, "hydrogen_bonds_accepted": 1, "angle_from_the_leaving_atom": 115}, {"atoms": "Si2–O4", "group": "OH", "length_ang": 1.634, "bond_order": 0.77, "charge": -0.94, "hydrogen_bonds_accepted": 0, "angle_from_the_leaving_atom": 106}]}, {"point": "saddle 1", "what": "Between the two ends of its descents, Si2–O9 forms, H15 moves from O8 to O4 and H24 moves from O9 to O8.", "unstable_mode_per_cm": "950i", "that_mode_mostly_changes": ["O8–H15", "O4–H15"], "free_energy_at_25_C_kJ_per_mol": {"ωB97M-V": 62.8, "PBE0-D3(BJ)": 52.6, "r²SCAN-D4": 42.4, "LC-ωPBE-D3(BJ)": 55.5, "CCSD(T)": 70.8, "ωB97M-V in C-PCM": 71.6}, "energy_without_thermal_terms_by_ωB97M-V_kJ_per_mol": 10.7, "centre": "Si2", "centre's_charge": 1.8, "centre's_neighbours": [{"atoms": "Si2–O5", "group": "O(Si), which leaves", "length_ang": 1.656, "bond_order": 0.68, "charge": -1.02, "hydrogen_bonds_accepted": 0}, {"atoms": "Si2–N1", "group": "NH₂", "length_ang": 1.736, "bond_order": 0.76, "charge": -1.01, "hydrogen_bonds_accepted": 1, "angle_from_the_leaving_atom": 119}, {"atoms": "Si2–N3", "group": "NH₃", "length_ang": 1.949, "bond_order": 0.45, "charge": -0.76, "hydrogen_bonds_accepted": 0, "angle_from_the_leaving_atom": 90}, {"atoms": "Si2–O4", "group": "OH", "length_ang": 1.622, "bond_order": 0.84, "charge": -1.0, "hydrogen_bonds_accepted": 1, "angle_from_the_leaving_atom": 118}, {"atoms": "Si2–O9", "group": "OH₂", "length_ang": 1.983, "bond_order": 0.36, "charge": -0.72, "hydrogen_bonds_accepted": 0, "angle_from_the_leaving_atom": 89}], "other_changing_bonds": [{"atoms": "O4–H15", "length_ang": 1.191, "bond_order": 0.44}, {"atoms": "O8–H15", "length_ang": 1.235, "bond_order": 0.41}, {"atoms": "O8–H24", "length_ang": 1.451, "bond_order": 0.25}, {"atoms": "O9–H24", "length_ang": 1.06, "bond_order": 0.59}]}, {"point": "intermediate 1", "what": "an adduct", "molecules": "Si₂H₁₀N₂O₃ + 3 H₂O", "free_energy_at_25_C_kJ_per_mol": {"ωB97M-V": -10.3, "PBE0-D3(BJ)": -12.2, "r²SCAN-D4": -16.8, "LC-ωPBE-D3(BJ)": -12.5, "CCSD(T)": -8.6, "ωB97M-V in C-PCM": -4.4}, "energy_without_thermal_terms_by_ωB97M-V_kJ_per_mol": -76.0, "centre": "Si2", "centre's_charge": 1.81, "centre's_neighbours": [{"atoms": "Si2–O5", "group": "O(Si), which leaves", "length_ang": 1.735, "bond_order": 0.58, "charge": -1.03, "hydrogen_bonds_accepted": 0}, {"atoms": "Si2–N1", "group": "NH₃", "length_ang": 1.997, "bond_order": 0.41, "charge": -0.77, "hydrogen_bonds_accepted": 0, "angle_from_the_leaving_atom": 178}, {"atoms": "Si2–N3", "group": "NH₂", "length_ang": 1.749, "bond_order": 0.73, "charge": -1.01, "hydrogen_bonds_accepted": 1, "angle_from_the_leaving_atom": 94}, {"atoms": "Si2–O4", "group": "OH", "length_ang": 1.691, "bond_order": 0.67, "charge": -0.89, "hydrogen_bonds_accepted": 1, "angle_from_the_leaving_atom": 94}, {"atoms": "Si2–O9", "group": "OH", "length_ang": 1.679, "bond_order": 0.7, "charge": -0.92, "hydrogen_bonds_accepted": 0, "angle_from_the_leaving_atom": 94}]}, {"point": "saddle 2", "what": "Between the two ends of its descents, H21 moves from O10 to N3.", "unstable_mode_per_cm": "919i", "that_mode_mostly_changes": ["N3–H21", "O10–H21"], "free_energy_at_25_C_kJ_per_mol": {"ωB97M-V": 13.9, "PBE0-D3(BJ)": 3.6, "r²SCAN-D4": -7.3, "LC-ωPBE-D3(BJ)": 8.8, "CCSD(T)": 18.2, "ωB97M-V in C-PCM": 15.9}, "energy_without_thermal_terms_by_ωB97M-V_kJ_per_mol": -45.1, "centre": "Si2", "centre's_charge": 1.83, "centre's_neighbours": [{"atoms": "Si2–O5", "group": "O(Si), which leaves", "length_ang": 1.671, "bond_order": 0.65, "charge": -1.03, "hydrogen_bonds_accepted": 0}, {"atoms": "Si2–N1", "group": "NH₃", "length_ang": 2.005, "bond_order": 0.4, "charge": -0.76, "hydrogen_bonds_accepted": 0, "angle_from_the_leaving_atom": 86}, {"atoms": "Si2–N3", "group": "NH₂", "length_ang": 1.86, "bond_order": 0.57, "charge": -0.9, "hydrogen_bonds_accepted": 1, "angle_from_the_leaving_atom": 95}, {"atoms": "Si2–O4", "group": "OH", "length_ang": 1.665, "bond_order": 0.72, "charge": -0.94, "hydrogen_bonds_accepted": 0, "angle_from_the_leaving_atom": 118}, {"atoms": "Si2–O7", "group": "OH", "length_ang": 1.663, "bond_order": 0.73, "charge": -0.94, "hydrogen_bonds_accepted": 0, "angle_from_the_leaving_atom": 117}], "other_changing_bonds": [{"atoms": "N3–H21", "length_ang": 1.335, "bond_order": 0.41}, {"atoms": "O10–H21", "length_ang": 1.187, "bond_order": 0.46}], "other_imaginary_modes_counted_as_real_per_cm": ["19i"]}, {"point": "intermediate 2", "what": "an adduct", "molecules": "Si₂H₁₁N₂O₃⁺ + OH⁻ + 2 H₂O", "free_energy_at_25_C_kJ_per_mol": {"ωB97M-V": 7.6, "PBE0-D3(BJ)": -2.3, "r²SCAN-D4": -12.4, "LC-ωPBE-D3(BJ)": 1.2, "CCSD(T)": 12.4, "ωB97M-V in C-PCM": 11.6}, "energy_without_thermal_terms_by_ωB97M-V_kJ_per_mol": -60.5, "centre": "Si2", "centre's_charge": 1.85, "centre's_neighbours": [{"atoms": "Si2–O5", "group": "O(Si), which leaves", "length_ang": 1.658, "bond_order": 0.66, "charge": -1.03, "hydrogen_bonds_accepted": 0}, {"atoms": "Si2–N1", "group": "NH₃", "length_ang": 1.964, "bond_order": 0.43, "charge": -0.76, "hydrogen_bonds_accepted": 0, "angle_from_the_leaving_atom": 89}, {"atoms": "Si2–N3", "group": "NH₃", "length_ang": 1.95, "bond_order": 0.46, "charge": -0.78, "hydrogen_bonds_accepted": 0, "angle_from_the_leaving_atom": 90}, {"atoms": "Si2–O4", "group": "OH", "length_ang": 1.646, "bond_order": 0.76, "charge": -0.94, "hydrogen_bonds_accepted": 0, "angle_from_the_leaving_atom": 118}, {"atoms": "Si2–O9", "group": "OH", "length_ang": 1.649, "bond_order": 0.75, "charge": -0.95, "hydrogen_bonds_accepted": 0, "angle_from_the_leaving_atom": 119}]}, {"point": "saddle 3", "what": "Between the two ends of its descents, Si2–O7 forms and H20 moves from O7 to O10.", "unstable_mode_per_cm": "131i", "that_mode_mostly_changes": ["Si2–O7"], "free_energy_at_25_C_kJ_per_mol": {"ωB97M-V": 50.1, "PBE0-D3(BJ)": 48.9, "r²SCAN-D4": 35.7, "LC-ωPBE-D3(BJ)": 47.8, "CCSD(T)": 60.3, "ωB97M-V in C-PCM": 55.5}, "energy_without_thermal_terms_by_ωB97M-V_kJ_per_mol": -20.7, "centre": "Si2", "centre's_charge": 1.81, "centre's_neighbours": [{"atoms": "Si2–O5", "group": "O(Si), which leaves", "length_ang": 1.676, "bond_order": 0.64, "charge": -1.03, "hydrogen_bonds_accepted": 0}, {"atoms": "Si2–N1", "group": "NH₃", "length_ang": 1.953, "bond_order": 0.45, "charge": -0.75, "hydrogen_bonds_accepted": 0, "angle_from_the_leaving_atom": 94}, {"atoms": "Si2–N3", "group": "NH₃", "length_ang": 1.936, "bond_order": 0.47, "charge": -0.77, "hydrogen_bonds_accepted": 0, "angle_from_the_leaving_atom": 95}, {"atoms": "Si2–O4", "group": "OH", "length_ang": 1.703, "bond_order": 0.65, "charge": -0.94, "hydrogen_bonds_accepted": 0, "angle_from_the_leaving_atom": 99}, {"atoms": "Si2–O7", "group": "OH₂", "length_ang": 2.429, "bond_order": 0.18, "charge": -0.8, "hydrogen_bonds_accepted": 0, "angle_from_the_leaving_atom": 175}, {"atoms": "Si2–O9", "group": "OH", "length_ang": 1.679, "bond_order": 0.71, "charge": -0.94, "hydrogen_bonds_accepted": 0, "angle_from_the_leaving_atom": 102}], "other_changing_bonds": [{"atoms": "O7–H20", "length_ang": 1.041, "bond_order": 0.63}, {"atoms": "O10–H20", "length_ang": 1.493, "bond_order": 0.23}]}, {"point": "intermediate 3", "what": "an adduct", "molecules": "Si₂H₁₂N₂O₄ + 2 H₂O", "free_energy_at_25_C_kJ_per_mol": {"ωB97M-V": -26.0, "PBE0-D3(BJ)": -21.4, "r²SCAN-D4": -32.4, "LC-ωPBE-D3(BJ)": -28.7, "CCSD(T)": -21.5, "ωB97M-V in C-PCM": -19.6}, "energy_without_thermal_terms_by_ωB97M-V_kJ_per_mol": -102.3, "centre": "Si2", "centre's_charge": 1.79, "centre's_neighbours": [{"atoms": "Si2–O5", "group": "O(Si), which leaves", "length_ang": 1.747, "bond_order": 0.56, "charge": -1.04, "hydrogen_bonds_accepted": 0}, {"atoms": "Si2–N1", "group": "NH₃", "length_ang": 1.977, "bond_order": 0.42, "charge": -0.75, "hydrogen_bonds_accepted": 0, "angle_from_the_leaving_atom": 89}, {"atoms": "Si2–N3", "group": "NH₃", "length_ang": 1.986, "bond_order": 0.42, "charge": -0.75, "hydrogen_bonds_accepted": 0, "angle_from_the_leaving_atom": 89}, {"atoms": "Si2–O4", "group": "OH", "length_ang": 1.762, "bond_order": 0.56, "charge": -0.9, "hydrogen_bonds_accepted": 1, "angle_from_the_leaving_atom": 90}, {"atoms": "Si2–O7", "group": "OH", "length_ang": 1.763, "bond_order": 0.56, "charge": -0.91, "hydrogen_bonds_accepted": 1, "angle_from_the_leaving_atom": 179}, {"atoms": "Si2–O9", "group": "OH", "length_ang": 1.745, "bond_order": 0.59, "charge": -0.96, "hydrogen_bonds_accepted": 0, "angle_from_the_leaving_atom": 92}]}, {"point": "saddle 4", "what": "Between the two ends of its descents, Si2–O5 breaks.", "unstable_mode_per_cm": "107i", "that_mode_mostly_changes": ["Si2–O5"], "free_energy_at_25_C_kJ_per_mol": {"ωB97M-V": 32.8, "PBE0-D3(BJ)": 31.9, "r²SCAN-D4": 18.7, "LC-ωPBE-D3(BJ)": 30.4, "CCSD(T)": 41.8, "ωB97M-V in C-PCM": 42.0}, "energy_without_thermal_terms_by_ωB97M-V_kJ_per_mol": -37.6, "centre": "Si2", "centre's_charge": 1.83, "centre's_neighbours": [{"atoms": "Si2–O5", "group": "O(Si), which leaves", "length_ang": 2.655, "bond_order": 0.12, "charge": -1.04, "hydrogen_bonds_accepted": 2}, {"atoms": "Si2–N1", "group": "NH₃", "length_ang": 1.942, "bond_order": 0.45, "charge": -0.75, "hydrogen_bonds_accepted": 0, "angle_from_the_leaving_atom": 80}, {"atoms": "Si2–N3", "group": "NH₃", "length_ang": 1.947, "bond_order": 0.46, "charge": -0.77, "hydrogen_bonds_accepted": 0, "angle_from_the_leaving_atom": 87}, {"atoms": "Si2–O4", "group": "OH", "length_ang": 1.679, "bond_order": 0.67, "charge": -0.94, "hydrogen_bonds_accepted": 0, "angle_from_the_leaving_atom": 176}, {"atoms": "Si2–O7", "group": "OH", "length_ang": 1.689, "bond_order": 0.68, "charge": -0.91, "hydrogen_bonds_accepted": 0, "angle_from_the_leaving_atom": 78}, {"atoms": "Si2–O9", "group": "OH", "length_ang": 1.674, "bond_order": 0.7, "charge": -0.94, "hydrogen_bonds_accepted": 0, "angle_from_the_leaving_atom": 78}]}, {"point": "the products' complex", "molecules": "SiH₉N₂O₃⁺ + SiH₃O⁻ + 2 H₂O", "free_energy_at_25_C_kJ_per_mol": {"ωB97M-V": -17.1, "PBE0-D3(BJ)": -25.7, "r²SCAN-D4": -36.8, "LC-ωPBE-D3(BJ)": -21.1, "CCSD(T)": -14.0, "ωB97M-V in C-PCM": -10.4}, "energy_without_thermal_terms_by_ωB97M-V_kJ_per_mol": -88.0, "centre": "Si2", "centre's_charge": 1.85, "centre's_neighbours": [{"atoms": "Si2–O5", "group": "O(Si), which leaves", "length_ang": 4.074, "bond_order": 0, "charge": -1.06, "hydrogen_bonds_accepted": 3}, {"atoms": "Si2–N1", "group": "NH₃", "length_ang": 1.953, "bond_order": 0.43, "charge": -0.76, "hydrogen_bonds_accepted": 0}, {"atoms": "Si2–N3", "group": "NH₃", "length_ang": 1.961, "bond_order": 0.46, "charge": -0.78, "hydrogen_bonds_accepted": 0}, {"atoms": "Si2–O4", "group": "OH", "length_ang": 1.671, "bond_order": 0.71, "charge": -0.92, "hydrogen_bonds_accepted": 0}, {"atoms": "Si2–O7", "group": "OH", "length_ang": 1.65, "bond_order": 0.74, "charge": -0.95, "hydrogen_bonds_accepted": 0}, {"atoms": "Si2–O9", "group": "OH", "length_ang": 1.65, "bond_order": 0.74, "charge": -0.95, "hydrogen_bonds_accepted": 0}], "imaginary_modes_counted_as_real_per_cm": ["16i"]}], "another_path": {"mechanism": "associative: the centre takes a new group, and the bond breaks afterwards", "points": ["the reactants' complex", "saddle 1", "intermediate 1", {"point": "saddle 5", "what": "Between the two ends of its descents, H13 moves from O8 to N3 and H15 moves from O4 to O8.", "unstable_mode_per_cm": "1045i", "that_mode_mostly_changes": ["O8–H13", "N3–H13"], "free_energy_at_25_C_kJ_per_mol": {"ωB97M-V": 31.2, "PBE0-D3(BJ)": 19.8, "r²SCAN-D4": 12.0, "LC-ωPBE-D3(BJ)": 23.3, "CCSD(T)": 34.7, "ωB97M-V in C-PCM": 36.0}, "energy_without_thermal_terms_by_ωB97M-V_kJ_per_mol": -22.6, "centre": "Si2", "centre's_charge": 1.83, "centre's_neighbours": [{"atoms": "Si2–O5", "group": "O(Si), which leaves", "length_ang": 1.662, "bond_order": 0.66, "charge": -1.03, "hydrogen_bonds_accepted": 0}, {"atoms": "Si2–N1", "group": "NH₃", "length_ang": 1.963, "bond_order": 0.43, "charge": -0.76, "hydrogen_bonds_accepted": 0, "angle_from_the_leaving_atom": 89}, {"atoms": "Si2–N3", "group": "NH₃", "length_ang": 1.884, "bond_order": 0.55, "charge": -0.88, "hydrogen_bonds_accepted": 0, "angle_from_the_leaving_atom": 93}, {"atoms": "Si2–O4", "group": "OH", "length_ang": 1.674, "bond_order": 0.7, "charge": -0.91, "hydrogen_bonds_accepted": 1, "angle_from_the_leaving_atom": 118}, {"atoms": "Si2–O7", "group": "OH", "length_ang": 1.674, "bond_order": 0.72, "charge": -0.91, "hydrogen_bonds_accepted": 0, "angle_from_the_leaving_atom": 118}], "other_changing_bonds": [{"atoms": "N3–H13", "length_ang": 1.259, "bond_order": 0.47}, {"atoms": "O8–H13", "length_ang": 1.257, "bond_order": 0.39}, {"atoms": "O8–H15", "length_ang": 1.704, "bond_order": 0.13}]}, {"point": "intermediate 4", "what": "an adduct", "molecules": "Si₂H₁₀N₂O₃ + 3 H₂O", "free_energy_at_25_C_kJ_per_mol": {"ωB97M-V": -16.7, "PBE0-D3(BJ)": -20.8, "r²SCAN-D4": -28.8, "LC-ωPBE-D3(BJ)": -24.2, "CCSD(T)": -15.7, "ωB97M-V in C-PCM": -3.1}, "energy_without_thermal_terms_by_ωB97M-V_kJ_per_mol": -73.8, "centre": "Si2", "centre's_charge": 1.82, "centre's_neighbours": [{"atoms": "Si2–O5", "group": "O(Si), which leaves", "length_ang": 1.663, "bond_order": 0.65, "charge": -1.03, "hydrogen_bonds_accepted": 0}, {"atoms": "Si2–N1", "group": "NH₃", "length_ang": 2.01, "bond_order": 0.41, "charge": -0.76, "hydrogen_bonds_accepted": 0, "angle_from_the_leaving_atom": 89}, {"atoms": "Si2–N3", "group": "NH₃", "length_ang": 1.973, "bond_order": 0.42, "charge": -0.76, "hydrogen_bonds_accepted": 0, "angle_from_the_leaving_atom": 89}, {"atoms": "Si2–O4", "group": "O", "length_ang": 1.6, "bond_order": 0.89, "charge": -1.04, "hydrogen_bonds_accepted": 3, "angle_from_the_leaving_atom": 121}, {"atoms": "Si2–O7", "group": "OH", "length_ang": 1.671, "bond_order": 0.71, "charge": -0.91, "hydrogen_bonds_accepted": 0, "angle_from_the_leaving_atom": 115}]}, {"point": "saddle 6", "what": "Between the two ends of its descents, Si2–O9 forms and H20 moves from O9 to O7.", "unstable_mode_per_cm": "189i", "that_mode_mostly_changes": ["Si2–O9", "O9–H20"], "free_energy_at_25_C_kJ_per_mol": {"ωB97M-V": 53.0, "PBE0-D3(BJ)": 51.6, "r²SCAN-D4": 38.8, "LC-ωPBE-D3(BJ)": 50.9, "CCSD(T)": 62.0, "ωB97M-V in C-PCM": 62.9}, "energy_without_thermal_terms_by_ωB97M-V_kJ_per_mol": -14.0, "centre": "Si2", "centre's_charge": 1.82, "centre's_neighbours": [{"atoms": "Si2–O5", "group": "O(Si), which leaves", "length_ang": 1.671, "bond_order": 0.64, "charge": -1.03, "hydrogen_bonds_accepted": 0}, {"atoms": "Si2–N1", "group": "NH₃", "length_ang": 1.952, "bond_order": 0.44, "charge": -0.75, "hydrogen_bonds_accepted": 0, "angle_from_the_leaving_atom": 94}, {"atoms": "Si2–N3", "group": "NH₃", "length_ang": 1.959, "bond_order": 0.45, "charge": -0.75, "hydrogen_bonds_accepted": 0, "angle_from_the_leaving_atom": 94}, {"atoms": "Si2–O4", "group": "OH", "length_ang": 1.669, "bond_order": 0.73, "charge": -0.94, "hydrogen_bonds_accepted": 0, "angle_from_the_leaving_atom": 106}, {"atoms": "Si2–O7", "group": "OH", "length_ang": 1.688, "bond_order": 0.67, "charge": -0.96, "hydrogen_bonds_accepted": 0, "angle_from_the_leaving_atom": 102}, {"atoms": "Si2–O9", "group": "OH", "length_ang": 2.588, "bond_order": 0.15, "charge": -0.99, "hydrogen_bonds_accepted": 2, "angle_from_the_leaving_atom": 171}], "other_changing_bonds": [{"atoms": "O9–H20", "length_ang": 1.766, "bond_order": 0.1}]}, "intermediate 3", "saddle 4", "the products' complex"]}, "a_third_path": {"mechanism": "associative: the centre takes a new group, and the bond breaks afterwards", "points": ["the reactants' complex", {"point": "saddle 7", "what": "Between the two ends of its descents, Si2–O7 forms and H15 moves from O8 to O4.", "unstable_mode_per_cm": "620i", "that_mode_mostly_changes": ["O8–H15", "O4–H15"], "free_energy_at_25_C_kJ_per_mol": {"ωB97M-V": 63.2, "PBE0-D3(BJ)": 56.6, "r²SCAN-D4": 45.9, "LC-ωPBE-D3(BJ)": 58.5, "CCSD(T)": 73.6, "ωB97M-V in C-PCM": 71.0}, "energy_without_thermal_terms_by_ωB97M-V_kJ_per_mol": 10.8, "centre": "Si2", "centre's_charge": 1.79, "centre's_neighbours": [{"atoms": "Si2–O5", "group": "O(Si), which leaves", "length_ang": 1.667, "bond_order": 0.64, "charge": -1.02, "hydrogen_bonds_accepted": 1}, {"atoms": "Si2–N1", "group": "NH₃", "length_ang": 1.947, "bond_order": 0.44, "charge": -0.76, "hydrogen_bonds_accepted": 0, "angle_from_the_leaving_atom": 91}, {"atoms": "Si2–N3", "group": "NH₂", "length_ang": 1.703, "bond_order": 0.85, "charge": -1.04, "hydrogen_bonds_accepted": 0, "angle_from_the_leaving_atom": 120}, {"atoms": "Si2–O4", "group": "OH", "length_ang": 1.61, "bond_order": 0.86, "charge": -1.03, "hydrogen_bonds_accepted": 0, "angle_from_the_leaving_atom": 115}, {"atoms": "Si2–O7", "group": "OH₂", "length_ang": 2.056, "bond_order": 0.31, "charge": -0.71, "hydrogen_bonds_accepted": 0, "angle_from_the_leaving_atom": 86}], "other_changing_bonds": [{"atoms": "O4–H15", "length_ang": 1.155, "bond_order": 0.48}, {"atoms": "O8–H15", "length_ang": 1.274, "bond_order": 0.38}]}, {"point": "intermediate 5", "what": "an adduct", "molecules": "Si₂H₁₁N₂O₃⁺ + OH⁻ + 2 H₂O", "free_energy_at_25_C_kJ_per_mol": {"ωB97M-V": 58.8, "PBE0-D3(BJ)": 52.5, "r²SCAN-D4": 40.3, "LC-ωPBE-D3(BJ)": 54.7, "CCSD(T)": 67.3, "ωB97M-V in C-PCM": 60.3}, "energy_without_thermal_terms_by_ωB97M-V_kJ_per_mol": -5.1, "centre": "Si2", "centre's_charge": 1.8, "centre's_neighbours": [{"atoms": "Si2–O5", "group": "O(Si), which leaves", "length_ang": 1.662, "bond_order": 0.65, "charge": -1.03, "hydrogen_bonds_accepted": 0}, {"atoms": "Si2–N1", "group": "NH₃", "length_ang": 1.956, "bond_order": 0.44, "charge": -0.76, "hydrogen_bonds_accepted": 0, "angle_from_the_leaving_atom": 90}, {"atoms": "Si2–N3", "group": "NH₂", "length_ang": 1.707, "bond_order": 0.83, "charge": -1.05, "hydrogen_bonds_accepted": 0, "angle_from_the_leaving_atom": 121}, {"atoms": "Si2–O4", "group": "OH", "length_ang": 1.642, "bond_order": 0.78, "charge": -0.96, "hydrogen_bonds_accepted": 0, "angle_from_the_leaving_atom": 114}, {"atoms": "Si2–O7", "group": "OH₂", "length_ang": 1.911, "bond_order": 0.4, "charge": -0.71, "hydrogen_bonds_accepted": 0, "angle_from_the_leaving_atom": 89}]}, {"point": "saddle 8", "what": "Between the two ends of its descents, H22 moves from O7 to O9 and H24 moves from O9 to O8.", "unstable_mode_per_cm": "905i", "that_mode_mostly_changes": ["O8–H24", "O9–H24"], "free_energy_at_25_C_kJ_per_mol": {"ωB97M-V": 54.3, "PBE0-D3(BJ)": 45.1, "r²SCAN-D4": 30.5, "LC-ωPBE-D3(BJ)": 47.8, "CCSD(T)": 64.4, "ωB97M-V in C-PCM": 55.7}, "energy_without_thermal_terms_by_ωB97M-V_kJ_per_mol": -0.3, "note": "By ωB97M-V, with the thermal terms, it lies under a neighbouring minimum, and so is no barrier from that side.", "centre": "Si2", "centre's_charge": 1.8, "centre's_neighbours": [{"atoms": "Si2–O5", "group": "O(Si), which leaves", "length_ang": 1.666, "bond_order": 0.65, "charge": -1.03, "hydrogen_bonds_accepted": 0}, {"atoms": "Si2–N1", "group": "NH₃", "length_ang": 1.965, "bond_order": 0.43, "charge": -0.76, "hydrogen_bonds_accepted": 0, "angle_from_the_leaving_atom": 89}, {"atoms": "Si2–N3", "group": "NH₂", "length_ang": 1.708, "bond_order": 0.83, "charge": -1.05, "hydrogen_bonds_accepted": 0, "angle_from_the_leaving_atom": 122}, {"atoms": "Si2–O4", "group": "OH", "length_ang": 1.654, "bond_order": 0.75, "charge": -0.95, "hydrogen_bonds_accepted": 0, "angle_from_the_leaving_atom": 114}, {"atoms": "Si2–O7", "group": "OH₂", "length_ang": 1.87, "bond_order": 0.44, "charge": -0.74, "hydrogen_bonds_accepted": 0, "angle_from_the_leaving_atom": 91}], "other_changing_bonds": [{"atoms": "O7–H22", "length_ang": 1.073, "bond_order": 0.58}, {"atoms": "O8–H24", "length_ang": 1.253, "bond_order": 0.4}, {"atoms": "O9–H22", "length_ang": 1.424, "bond_order": 0.26}, {"atoms": "O9–H24", "length_ang": 1.179, "bond_order": 0.46}]}, "intermediate 1", "saddle 2", "intermediate 2", "saddle 3", "intermediate 3", "saddle 4", "the products' complex"]}, "net_reaction": {"about": "That bond's reaction with the neutral reagent, between separate molecules in the continuum with no explicit water, each at 1 mol/L but for water, which is pure. Against eight measured equilibria, ωB97M-V's net reactions are 28 kJ/mol (109%) too favourable for the four in which HF replaces a borate's OH, and 6 (47%) off on average for the rest.", "smiles": "N[Si](N)(O)O[SiH3] + O >> N[Si](N)(O)O + O[SiH3]", "free_energy_at_25_C_kJ_per_mol": {"ωB97M-V": 6.2, "PBE0-D3(BJ)": 7.1, "r²SCAN-D4": 6.1, "LC-ωPBE-D3(BJ)": 8.2, "CCSD(T)": 8.4, "ωB97M-V in C-PCM": 6.8}, "energy_without_thermal_terms_by_ωB97M-V_kJ_per_mol": 20.0}, "other_saddles_or_held_points": {"about": "These are the structures' own B3LYP-D4 energies, with no thermal terms, above the reactants' complex. None is on the paths above.", "list": [{"between": ["intermediate 4", "an adduct"], "is_a_saddle": true, "energy_kJ_per_mol": 40.2, "changing_bonds_ang": ["Si–O 2.38"]}, {"between": ["intermediate 3", "an adduct"], "is_a_saddle": true, "energy_kJ_per_mol": 42.1, "changing_bonds_ang": ["O–H 1.06", "O–H 1.37", "O–H 1.45", "O–H 1.10"]}, {"between": ["intermediate 2", "an adduct"], "is_a_saddle": true, "energy_kJ_per_mol": 45.7, "changing_bonds_ang": ["Si–O 2.99"]}, {"between": ["intermediate 5", "an adduct"], "is_a_saddle": true, "energy_kJ_per_mol": 50.0, "changing_bonds_ang": ["O–H 1.23", "O–H 1.19"]}, {"between": ["the reactants' complex", "an adduct"], "is_a_saddle": true, "energy_kJ_per_mol": 50.3, "changing_bonds_ang": ["Si–O 2.30"]}, {"between": ["the products' complex", "intermediate 1"], "is_a_saddle": true, "energy_kJ_per_mol": 51.2, "changing_bonds_ang": ["Si–O 2.49"]}]}, "starts_in_the_search": 9950, "series": ["Si–OSiH₃, with OH or NH₂ on the centre, in which what changes is the number of NH₂ groups on the centre", "Si(NH₂)₂(OH)–OSiH₃ with each etchant"], "structures_ang": {"the separate cluster": ["N 0.724 0.107 1.628", "Si -0.572 0.125 0.525", "N -0.948 1.754 0.217", "O -1.983 -0.631 0.955", "O -0.111 -0.798 -0.753", "Si 1.092 -1.103 -1.828", "H 1.263 -0.742 1.788", "H 0.705 0.691 2.461", "H -1.824 2.013 -0.232", "H -0.217 2.435 0.027", "H -2.483 -0.242 1.688", "H 0.589 -2.088 -2.815", "H 2.276 -1.665 -1.131", "H 1.488 0.143 -2.530"], "the reactants' complex": ["N -0.386 -0.452 -1.495", "Si -0.860 -0.818 0.124", "N -2.318 0.027 0.484", "O 0.256 -0.391 1.237", "O -0.973 -2.449 0.208", "Si -0.348 -3.805 0.902", "O 0.802 2.223 1.345", "O -1.696 2.799 0.271", "O 2.413 -0.147 -1.593", "O 2.671 2.414 -0.675", "H -0.580 -1.168 -2.196", "H -0.670 0.455 -1.866", "H -3.102 -0.113 -0.156", "H -2.663 -0.035 1.443", "H 0.488 0.578 1.320", "H -1.005 -4.976 0.276", "H -0.617 -3.806 2.361", "H 1.116 -3.873 0.674", "H -0.044 2.566 0.973", "H 1.476 2.353 0.634", "H -2.291 3.293 0.855", "H -1.986 1.852 0.346", "H 1.427 -0.290 -1.582", "H 2.674 -0.256 -2.520", "H 3.573 2.531 -0.340", "H 2.644 1.490 -1.034"], "saddle 1": ["N 1.317 -0.241 -0.972", "Si 0.010 0.542 -0.139", "N 1.272 1.580 0.924", "O -0.679 -0.075 1.193", "O -0.608 1.946 -0.764", "Si -1.853 2.421 -1.726", "O 2.362 -2.362 0.617", "O -2.345 -1.725 0.622", "O -1.285 -0.489 -1.231", "O 1.087 -1.284 2.907", "H 2.194 0.272 -1.061", "H 1.129 -0.714 -1.854", "H 1.885 0.987 1.494", "H 1.875 2.197 0.370", "H -1.503 -0.919 1.032", "H -1.710 1.884 -3.102", "H -1.811 3.902 -1.785", "H -3.161 1.999 -1.168", "H 1.927 -3.183 0.341", "H 0.763 2.182 1.579", "H -1.988 -2.614 0.759", "H 1.610 -1.747 2.218", "H -1.038 -0.931 -2.057", "H -1.816 -1.159 -0.605", "H 0.404 -0.813 2.369", "H 1.965 -1.657 0.039"], "intermediate 1": ["N -0.183 -1.805 -0.981", "Si -0.928 0.044 -0.862", "N 0.664 0.640 -1.276", "O -1.258 -0.375 0.742", "O -1.629 1.626 -0.734", "Si -1.332 3.095 -0.100", "O -0.191 -2.327 2.422", "O 2.178 -1.987 0.946", "O -2.021 -0.473 -2.027", "O 2.216 0.752 1.053", "H 0.645 -1.951 -0.384", "H 0.088 -2.049 -1.937", "H 1.314 0.030 -1.769", "H 1.620 0.798 0.252", "H -1.726 0.310 1.240", "H -1.054 3.010 1.361", "H -2.518 3.964 -0.304", "H -0.158 3.741 -0.750", "H -0.879 -2.497 -0.692", "H 0.706 -2.344 2.027", "H 0.711 1.569 -1.692", "H -0.648 -1.651 1.873", "H 1.667 1.054 1.792", "H -2.645 0.221 -2.284", "H 3.056 -2.385 1.035", "H 2.307 -1.011 1.050"], "saddle 2": ["N 0.187 2.305 -1.628", "Si 0.319 0.655 -0.497", "N 0.421 -0.877 0.552", "O -0.788 1.419 0.486", "O 1.935 1.051 -0.334", "Si 3.178 1.328 0.684", "O -0.113 -0.153 -1.885", "O -2.343 -0.034 2.271", "O -1.194 -2.706 -1.774", "O -1.719 -2.187 0.800", "H -0.758 2.447 -1.994", "H 0.433 3.147 -1.101", "H 1.125 -1.526 0.189", "H 0.726 -0.662 1.506", "H -1.267 0.891 1.166", "H 3.144 2.729 1.177", "H 3.126 0.416 1.857", "H 4.451 1.105 -0.044", "H 0.817 2.264 -2.434", "H -0.417 -1.088 -1.820", "H -0.697 -1.592 0.697", "H -3.263 0.243 2.150", "H -2.256 -0.894 1.773", "H -1.993 -2.709 -2.322", "H -1.539 -2.958 1.359", "H -1.515 -2.616 -0.834"], "intermediate 2": ["N 0.013 -2.644 -0.888", "Si 0.079 -0.718 -0.512", "N 0.177 1.202 -0.185", "O -1.544 -0.679 -0.785", "O 1.082 -0.538 -1.820", "Si 2.611 -0.444 -2.391", "O -3.064 1.337 0.156", "O 0.570 0.651 3.007", "O 0.729 -1.093 0.956", "O -1.411 1.952 2.019", "H -0.337 -2.838 -1.832", "H -0.602 -3.141 -0.237", "H -0.126 1.728 -1.009", "H 1.140 1.500 -0.002", "H -2.095 0.094 -0.485", "H 3.350 0.654 -1.715", "H 2.551 -0.173 -3.847", "H 3.331 -1.721 -2.156", "H 0.934 -3.086 -0.818", "H -2.479 1.620 0.953", "H -0.400 1.545 0.626", "H -3.867 0.956 0.541", "H -0.245 1.199 2.702", "H 0.721 -0.429 1.698", "H -1.398 2.896 2.230", "H 0.282 0.168 3.796"], "saddle 3": ["N -0.208 -2.247 -0.925", "Si 0.219 -0.407 -0.428", "N 0.381 1.417 0.200", "O -0.737 0.141 -1.725", "O 1.707 -0.426 -1.199", "Si 2.287 -0.071 -2.687", "O -2.019 -0.382 0.517", "O -0.085 0.415 3.371", "O 0.598 -1.009 1.094", "O -1.792 1.700 1.922", "H -0.193 -2.385 -1.940", "H -1.140 -2.525 -0.605", "H 0.445 2.065 -0.589", "H 1.221 1.553 0.769", "H -1.685 0.127 -1.536", "H 1.670 -0.933 -3.729", "H 3.751 -0.312 -2.676", "H 2.040 1.351 -3.040", "H 0.454 -2.912 -0.513", "H -2.047 0.468 1.117", "H -0.431 1.723 0.784", "H -2.094 -1.124 1.136", "H -0.789 0.991 2.914", "H 0.398 -0.470 1.895", "H -2.554 2.219 2.211", "H 0.602 1.032 3.664"], "intermediate 3": ["N -0.979 0.830 -1.189", "Si 0.408 0.627 0.205", "N 1.852 0.453 1.557", "O 0.130 -1.111 0.282", "O 1.592 0.391 -1.057", "Si 2.223 -0.928 -1.770", "O -0.802 0.833 1.471", "O -3.246 -0.269 1.113", "O 0.656 2.355 0.187", "O -2.214 -2.088 -0.798", "H -1.436 -0.051 -1.443", "H -0.580 1.222 -2.045", "H 2.672 1.006 1.295", "H 2.168 -0.513 1.674", "H -0.181 -1.387 1.155", "H 3.217 -0.468 -2.779", "H 1.206 -1.745 -2.487", "H 2.941 -1.818 -0.815", "H -1.719 1.468 -0.886", "H -2.353 0.137 1.290", "H 1.553 0.783 2.479", "H -0.896 1.758 1.739", "H -2.739 -1.549 -0.166", "H 1.332 2.612 -0.453", "H -1.293 -1.878 -0.514", "H -3.513 -0.668 1.954"], "saddle 4": ["N -0.854 -1.736 1.040", "Si -0.661 -0.927 -0.715", "N -0.288 0.199 -2.259", "O -1.382 -2.177 -1.574", "O 0.567 0.908 0.759", "Si -0.332 1.872 1.688", "O -1.948 0.064 -0.253", "O 1.747 2.096 -1.244", "O 0.936 -1.425 -0.789", "O 2.437 -0.718 1.472", "H -0.444 -2.674 1.080", "H -1.835 -1.819 1.324", "H -1.111 0.621 -2.703", "H 0.374 0.961 -2.030", "H -2.333 -2.073 -1.716", "H -1.219 2.788 0.908", "H 0.509 2.762 2.551", "H -1.216 1.117 2.630", "H -0.385 -1.172 1.755", "H -2.101 0.882 -0.743", "H 0.172 -0.368 -2.978", "H 2.611 1.682 -1.377", "H 1.362 1.652 -0.423", "H 1.503 -1.311 0.001", "H 1.726 -0.011 1.323", "H 2.164 -1.193 2.271"], "the products' complex": ["N -0.881 -1.967 -2.905", "Si -0.941 -0.690 -1.429", "N -1.090 0.624 0.020", "O -2.470 -0.308 -1.982", "O 1.148 0.824 1.725", "Si 1.037 1.882 2.938", "O 0.376 0.056 -2.088", "O 0.350 -1.639 2.061", "O -0.753 -1.955 -0.386", "O 2.055 1.574 -0.606", "H -1.623 -2.670 -2.840", "H -0.983 -1.513 -3.818", "H -1.886 0.424 0.635", "H -1.240 1.572 -0.341", "H -2.990 0.350 -1.501", "H 2.090 2.943 2.876", "H -0.276 2.603 2.955", "H 1.169 1.234 4.280", "H 0.008 -2.475 -2.924", "H 0.953 0.653 -1.544", "H -0.251 0.684 0.646", "H 1.118 -2.227 2.120", "H 0.730 -0.705 1.984", "H -0.396 -1.814 0.530", "H 2.958 1.249 -0.733", "H 1.791 1.292 0.327"], "saddle 5": ["N 0.044 -1.774 -0.811", "Si 0.629 -0.137 0.101", "N 1.151 1.432 1.005", "O -0.938 0.420 -0.089", "O 1.698 0.131 -1.143", "Si 2.071 1.091 -2.414", "O 1.085 -1.174 1.334", "O -0.512 3.042 0.068", "O -3.140 -0.760 0.982", "O -1.981 -3.244 0.844", "H -0.381 -1.566 -1.718", "H -0.648 -2.317 -0.266", "H 0.411 2.352 0.569", "H 0.966 1.410 2.011", "H -1.011 1.415 -0.008", "H 2.493 2.437 -1.949", "H 3.187 0.463 -3.161", "H 0.900 1.243 -3.314", "H 1.515 -0.762 2.096", "H 2.143 1.656 0.901", "H -0.907 3.557 0.787", "H -2.454 -2.388 0.990", "H -2.351 -0.286 0.614", "H -3.256 -0.403 1.875", "H 0.833 -2.401 -0.993", "H -1.548 -3.437 1.689"], "intermediate 4": ["N -0.123 -2.126 -0.026", "Si 0.622 -0.389 0.660", "N 1.504 1.220 1.386", "O -0.774 0.356 0.427", "O 1.766 -0.448 -0.546", "Si 2.098 -0.077 -2.103", "O 1.066 -1.130 2.091", "O -1.329 2.879 0.930", "O -3.001 -0.766 1.335", "O -1.727 0.286 -2.055", "H -0.503 -1.992 -0.968", "H -0.904 -2.467 0.544", "H 1.476 1.995 0.719", "H 1.045 1.553 2.239", "H -1.120 1.914 0.741", "H 1.675 1.313 -2.413", "H 3.561 -0.201 -2.311", "H 1.397 -1.007 -3.025", "H 0.835 -2.060 2.221", "H 2.489 1.064 1.619", "H -2.277 2.966 0.753", "H -1.302 1.016 -2.528", "H -3.510 -1.001 0.546", "H -2.163 -0.347 0.980", "H 0.560 -2.887 -0.091", "H -1.360 0.337 -1.125"], "saddle 6": ["N 0.266 1.696 -1.756", "Si 0.457 0.353 -0.352", "N 0.396 -1.052 1.011", "O -0.570 1.314 0.546", "O 2.002 0.838 0.062", "Si 3.537 0.481 -0.380", "O 0.758 -0.820 -1.528", "O -1.996 0.178 2.627", "O -1.755 -0.721 -1.159", "O -3.012 -1.556 0.860", "H -0.636 1.604 -2.234", "H 0.307 2.651 -1.388", "H 1.130 -1.746 0.849", "H 0.517 -0.700 1.966", "H -1.052 0.927 1.312", "H 3.854 -0.946 -0.113", "H 3.754 0.753 -1.825", "H 4.454 1.335 0.413", "H 0.989 1.608 -2.475", "H -0.149 -1.116 -1.780", "H -0.496 -1.558 0.995", "H -2.712 0.755 2.934", "H -2.438 -0.508 2.052", "H -2.293 -0.042 -1.588", "H -2.804 -2.497 0.956", "H -2.509 -1.229 -0.006"], "saddle 7": ["N 2.101 1.453 -0.447", "Si 1.078 -0.003 0.341", "N 2.125 -0.087 1.681", "O 1.181 -0.943 -0.962", "O -0.280 0.963 0.406", "Si -1.364 1.468 1.538", "O -0.057 -1.388 1.351", "O -0.812 -1.427 -2.261", "O -2.074 -2.138 -0.117", "O -1.257 1.229 -2.365", "H 2.169 2.283 0.151", "H 3.058 1.178 -0.690", "H 2.995 0.433 1.742", "H -1.672 -1.907 -1.023", "H 0.254 -1.206 -1.598", "H -1.803 2.833 1.162", "H -0.743 1.498 2.884", "H -2.544 0.571 1.561", "H 1.658 1.756 -1.320", "H -0.867 -1.692 0.817", "H 1.987 -0.702 2.476", "H 0.422 -2.202 1.578", "H -0.946 1.375 -1.454", "H -2.826 -1.536 -0.003", "H -1.143 0.246 -2.471", "H -0.639 -2.053 -2.977"], "intermediate 5": ["N 1.592 2.136 -1.129", "Si 0.684 0.724 -0.126", "N 1.972 0.657 0.991", "O 0.593 -0.150 -1.514", "O -0.606 1.744 0.118", "Si -1.567 2.292 1.328", "O -0.202 -0.605 0.925", "O -0.484 -2.514 -1.541", "O 0.880 -2.962 0.575", "O -2.397 -1.461 -0.210", "H 1.776 2.972 -0.566", "H 2.489 1.835 -1.523", "H 2.832 1.189 0.903", "H 0.365 -2.950 -0.312", "H 0.176 -1.078 -1.544", "H -2.692 1.355 1.572", "H -2.115 3.608 0.921", "H -0.793 2.451 2.585", "H 1.015 2.437 -1.921", "H -1.122 -0.835 0.571", "H 1.970 0.060 1.812", "H 0.272 -1.499 0.940", "H -1.761 -1.938 -0.856", "H 0.479 -3.665 1.107", "H -2.856 -0.790 -0.737", "H -0.500 -3.014 -2.369"], "saddle 8": ["N 1.529 2.123 -1.128", "Si 0.627 0.707 -0.108", "N 1.959 0.613 0.956", "O 0.499 -0.132 -1.527", "O -0.633 1.762 0.166", "Si -1.600 2.252 1.396", "O -0.228 -0.607 0.914", "O -0.464 -2.634 -1.437", "O 0.699 -2.898 0.665", "O -2.489 -1.478 -0.211", "H 1.736 2.952 -0.562", "H 2.413 1.816 -1.546", "H 2.805 1.167 0.869", "H 1.657 -2.894 0.523", "H 0.141 -1.064 -1.532", "H -2.735 1.315 1.583", "H -2.134 3.592 1.054", "H -0.835 2.339 2.666", "H 0.936 2.439 -1.901", "H -1.151 -0.811 0.587", "H 1.965 0.026 1.785", "H 0.247 -1.569 0.901", "H -1.867 -1.993 -0.805", "H 0.188 -2.885 -0.397", "H -2.926 -0.834 -0.788", "H -0.338 -3.303 -2.123"]}, "run_times": ["search by a learned potential (OrbMol-v2) plus a model of solvation (26 atoms): 739 s on 32 vCPUs (AMD EPYC).", "convergence of saddles, with the descents to their ends, by B3LYP-D4 in C-PCM water, in PySCF, 14 runs (26 atoms): 266 to 953 s each on 8 vCPUs (AMD EPYC, Intel Xeon).", "relaxation of the lowest candidates by B3LYP-D4 in C-PCM water, in PySCF, 7 runs (26 atoms): 295 to 419 s each on 8 vCPUs (AMD EPYC, Intel Xeon).", "vibrations by B3LYP-D4 in C-PCM water, in PySCF, 16 runs (14 to 26 atoms): 98 to 877 s each on 16 vCPUs (AMD EPYC, Intel Xeon).", "def2-TZVPD single points in PySCF, in four functionals in SMD water, and in ωB97M-V also in C-PCM and a vacuum, 26 runs (3 to 26 atoms): 18 to 912 s each on 4 vCPUs (AMD EPYC).", "search by a learned potential (OrbMol-v2) plus a model of solvation, 4 runs (11 to 14 atoms): 59 to 287 s each on 16 vCPUs (AMD EPYC, Intel Xeon).", "relaxation of the lowest candidates by B3LYP-D4 in C-PCM water, in PySCF, 5 runs (3 to 14 atoms): 17 to 174 s each on 4 vCPUs (AMD EPYC).", "vibrations by B3LYP-D4 in C-PCM water, in PySCF, 4 runs (3 to 12 atoms): 7 to 235 s each on 4 vCPUs (AMD EPYC, Intel Xeon).", "search by a learned potential (OrbMol-v2) plus a model of solvation, 2 runs (3 to 6 atoms): 10 to 18 s each on 4 vCPUs (AMD EPYC)."]}